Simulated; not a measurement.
{"formula": "In2O3", "space_group": "Ia-3", "property": "Seebeck coefficient against doping and temperature", "of": {"carriers": "holes"}, "method": {"name": "Boltzmann equation at a constant relaxation time, on HSE06's bands with spin–orbit coupling, as our own script fitted them to its levels and r²SCAN's", "program": "The DFT code and BoltzTraP2 26.3.1", "known_error": "In our only tests with gaps over 1 eV in r²SCAN, on three oxides and TiCoSb, whose gaps reach 2.2 eV, it fell short of all 14 measured coefficients, typically by a third."}, "notes": ["BoltzTraP2 interpolated the bands from 47 k-points that symmetry leaves distinct, and misses further points near the edges by about 2 meV.", "Each mass is that of one parabolic band with as many holes and the same conductivity or Seebeck coefficient.", "While one sign of carrier conducts, the coefficient depends on how the relaxation time changes with energy, and not on its length. The second set of values has scattering in proportion to the density of states, which in doped crystals missed measurements by more, nearly always falling short, and sometimes had the wrong sign.", "Doping only moves the Fermi level in the static crystal's bands, which is crude at 10²¹ per cm³. Phonon drag and polarons are left out, and whether the crystal can be so doped or so heated isn't calculated.", "The remaining notes are on the crystal's structure and ground state.", "The gap of an oxide of Zn, Cd, In or tetravalent Sn in r²SCAN is often half the real one."], "caution": "Some of these results are doubtful; see the notes after them.", "structure": {"cell": {"a": 10.158}, "sites": [["In", "8a", 0, 0, 0], ["In", "24d", 0.2839, 0, 0.25], ["O", "48e", 0.0954, 0.1401, 0.6321]], "relaxed_in": "r²SCAN", "starting_structure": "a measured one from the Crystallography Open Database"}, "values": {"net_doping_per_cm3": [1e+18, 1e+19, 1e+20, 1e+21], "seebeck_coefficient_microvolt_per_K": {"300 K": [804, 606, 408, 210], "600 K": [858, 660, 461, 263], "900 K": [884, 686, 488, 288]}, "seebeck_coefficient_with_scattering_by_density_of_states_microvolt_per_K": {"300 K": [774, 576, 378, 189], "600 K": [840, 641, 443, 245], "900 K": [872, 674, 476, 277]}, "conductivity_over_relaxation_time_1e18_per_ohm_m_s": {"300 K": [0.005, 0.05, 0.5, 4.8], "600 K": [0.0039, 0.039, 0.38, 3.7], "900 K": [0.003, 0.03, 0.3, 2.9]}, "fermi_level_below_the_valence_band_top_eV": {"300 K": [-0.18, -0.12, -0.06, 0.0], "600 K": [-0.42, -0.3, -0.18, -0.05], "900 K": [-0.67, -0.49, -0.31, -0.13]}, "conductivity_mass_in_electron_masses": {"300 K": [5.6, 5.6, 5.7, 5.8], "600 K": [7.3, 7.3, 7.3, 7.6], "900 K": [9.3, 9.3, 9.3, 9.6]}, "seebeck_mass_in_electron_masses": {"300 K": [11, 11, 11, 11], "600 K": [8.4, 8.4, 8.4, 8.1], "900 K": [6.9, 6.9, 6.9, 6.7]}, "highest_power_factor_over_relaxation_time_1e10_W_per_m_K2_s": {"300 K": 21, "600 K": 26, "900 K": 25}, "doping_at_that_power_factor_per_cm3": {"300 K": 1e+21, "600 K": 1e+21, "900 K": 1e+21}, "seebeck_coefficient_at_that_power_factor_microvolt_per_K": {"300 K": 210, "600 K": 263, "900 K": 288}, "gap_of_these_bands_eV": 2.59}, "ground_state": {"method": "r²SCAN", "program": "dft", "energy_above_hull_meV_per_atom": 0, "magnetic_order": "none"}, "notes_on_the_results": {"notes": ["The holes are so heavy that they may hop rather than move in bands, which the calculation assumes.", "The bands are r²SCAN's, corrected by a fit to HSE06's own levels at 33 k-points. Near the edges the fit misses a point that is left out of it by about 2 meV, on average.", "The bands have a gap of 2.59 eV, against a gap of 1.65 eV in r²SCAN with spin–orbit coupling.", "Within 0.3 eV of their top, the valence bands have maxima at Γ (one valley, shared by 3 bands), at P (2 valleys, shared by 4 bands, 0.12 eV lower), at H (one valley, 0.19 eV lower), at H (one valley, shared by 2 bands, 0.23 eV lower) and further off at other points. Valleys with a barrier of under 15 meV between them count as one.", "The highest power factor is sought among the dopings of 10¹⁷ to 10²¹ per cm³ that give the coefficient the carriers' own sign, and leave the Fermi level within 0.5 eV of the gap. At 300, 600 and 900 K it is still rising at one of those limits."]}, "run_times": {"this_property": ["r²SCAN+SOC single point with band energies, 5 runs (40 atoms, 3×3×3 k-mesh): from 85 s (bands at 5 k-points) to 5.7 min (bands at 40 k-points) on 16 vCPUs (AMD EPYC), summing to 14 min.", "Gaussian-process model of a hybrid's correction to the bands, 3 runs: 1 to 2 s each on 4 vCPUs (Intel Xeon), summing to 4 s.", "HSE06+SOC single point with band energies, 5 runs (40 atoms, 2×2×2 k-mesh, bands at 6 k-points, light settings): 5.8 to 9.9 min each on 32 vCPUs, summing to 39 min.", "BoltzTraP2, band interpolation and Boltzmann transport (40 atoms, 26 bands, 47 irreducible k-points): 7 s on 4 vCPUs (Intel Xeon).", "BoltzTraP2, band interpolation and search for valleys (40 atoms, 26 bands, 47 irreducible k-points): 2 s on 4 vCPUs (Intel Xeon).", "Together these used 25 vCPU-hours."]}}